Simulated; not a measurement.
{"formula": "TiVMoCo", "space_group": "P4mm", "property": "relaxed structure and formation energy", "method": {"name": "r²SCAN", "program": "dft", "known_error": "On magnetic metals in our tests, it missed measured formation enthalpies by 0.08 eV per atom and volumes by 2% on average. Its competing phases and elements may have used any of our builds. Put on one zero, their energies agreed within 0.13 meV per atom in nine of ten, but about one magnetic run in fifty ended in another state."}, "notes": ["A learned potential took the relaxation's first steps, and DFT finished it. No distortion of lower symmetry was looked for, except any that an order of spins or orbitals brings, so the crystal may be unstable against one.", "The hull is built from a list of measured and predicted phases of these elements, in the same method. Most of those were relaxed by a learned potential and then loosely by DFT, which in a few left the potential's cell as it was.", "In our tests the cohesive energies of 22 transition metals missed by 0.4 eV per atom on average, and a compound carries its elements' errors in proportion.", "The states at the Fermi level are averaged over about 0.1 eV.", "Our list of phases has no other structure of this formula, so none was compared.", "r²SCAN puts the magnetic metals Cr, Fe and Co too low in energy beside many of their compounds, so one that has been made can seem unstable, most of all where that element is among its competing phases. In our tests, the formation energies of CoSb, Co₂P, Zr₂Co, HfCo₂, FeGe, FeSi and Cr₃Si lay about 0.1 to 0.2 eV per atom above measured ones, but those of Pt's alloys with Cr or Fe (CrPt₃, FePt, FePt₃ and Fe₃Pt) lay about as far below.", "r²SCAN can give a metal moments that are too large, or that the real one lacks, and can choose the wrong order."], "caution": "Some of these results are doubtful; see the notes after them.", "structure": {"cell": {"a": 3.049, "c": 5.98}, "sites": [["Ti", "1a", 0, 0, 0], ["V", "1a", 0, 0, 0.4902], ["Mo", "1b", 0.5, 0.5, 0.7293], ["Co", "1b", 0.5, 0.5, 0.2472]], "relaxed_in": "r²SCAN", "before_relaxation": {"source": "a calculated one from the Alexandria database", "space_group": "P4mm", "cell": {"a": 3.051, "c": 5.985}, "sites": [["Ti", "1a", 0, 0, 0], ["V", "1a", 0, 0, 0.4878], ["Mo", "1b", 0.5, 0.5, 0.7285], ["Co", "1b", 0.5, 0.5, 0.2442]]}}, "values": {"formation_energy_eV_per_atom": -0.154, "energy_above_hull_meV_per_atom": 115, "cohesive_energy_eV_per_atom": 5.08, "band_gap_eV": 0.0, "states_at_fermi_level_per_eV_per_atom": 0.72, "unenhanced_sommerfeld_coefficient_mJ_per_K2_per_mol_of_atoms": 1.69, "density_g_per_cm3": 7.58, "volume_Å3_per_atom": 13.89, "magnetic_order": "antiferromagnetic", "kind_of_order_is_decided_in_this_method": false, "net_moment_μB_per_formula_unit": 0.0, "dimensions_of_bonding": 3, "is_polar": true, "nearest_neighbours_Å": {"V–Mo": 2.59, "V–Co": 2.6, "Ti–Co": 2.61}, "neighbours": {"Ti": "4 Co at 2.61 Å, 4 Mo at 2.70 Å, 2 V at 2.93 and 3.05 Å and 4 Ti at 3.05 Å", "V": "4 Mo at 2.59 Å, 4 Co at 2.60 Å, 2 Ti at 2.93 and 3.05 Å and 4 V at 3.05 Å", "Mo": "4 V at 2.59 Å, 4 Ti at 2.70 Å, 2 Co at 2.88 and 3.10 Å and 4 Mo at 3.05 Å", "Co": "4 V at 2.60 Å, 4 Ti at 2.61 Å, 2 Mo at 2.88 and 3.10 Å and 4 Co at 3.05 Å"}, "lowest_mixture_of_other_formulas": [{"formula": "TiCo", "space_group": "Pm-3m", "share_of_atoms": 0.5, "formation_energy_eV_per_atom": -0.408, "structure_is_from": "the Materials Project"}, {"formula": "VMo", "space_group": "Pm-3m", "share_of_atoms": 0.5, "formation_energy_eV_per_atom": -0.13, "structure_is_from": "OQMD"}], "energy_above_that_mixture_meV_per_atom": 115}, "notes_on_the_results": {"notes": ["The formation energy is relative to ω-Ti (lower in r²SCAN than its usual form), bcc V, bcc Mo and ferromagnetic fcc Co (lower in r²SCAN than its usual form).", "The magnetic order is undecided, since the lowest states are too close to rank with confidence."]}, "run_times": {"relaxation_and_ground_state": ["The learned potential PET-OMat, first guess at the structure, which DFT may not use (4 atoms): 11 s on 4 vCPUs (Intel Xeon).", "r²SCAN single point, 10 runs: from 7 s (4 atoms, 192 k-points, spin-polarised) to 99 s (16 atoms, 128 k-points, spin-polarised, light settings) on 4 vCPUs (Intel Xeon), summing to 4.8 min.", "r²SCAN single point (8 atoms, 1,936 k-points, spin-polarised): 39 s on 16 vCPUs (Intel Xeon).", "r²SCAN relaxation (4 atoms, 648 k-points, spin-polarised, 6 steps): 39 s on 4 vCPUs (Intel Xeon).", "r²SCAN relaxation, 2 runs (spin-polarised): 44 s (8 atoms, 1,936 k-points, 4 steps) and 58 s (4 atoms, 3,872 k-points, 5 steps) on 16 vCPUs (Intel Xeon).", "r²SCAN single point (4 atoms, 512 k-points, spin-polarised, light settings): 42 s on 4 vCPUs (Intel Xeon).", "r²SCAN single point with band energies (8 atoms, 1,936 k-points, bands at 196 k-points, spin-polarised): 48 s on 16 vCPUs (Intel Xeon).", "Together these used 76 vCPU-minutes."]}}